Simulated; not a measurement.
{"series": "A free film of Hf0.5Zr0.5O2 with faces that come from the fluorite cube's {111}, 5 layers of cations thick, at its crystal's own lattice, with 5 × (H2O taken up) on each face of the cell", "what_changes": "the phase and its face", "about": "These values are gathered from the members' own records, and the series may have further members that aren't given here. A pair of members is compared in the methods that have both. The methods disagree on it if two put it in opposite orders, each by more than any stated margin, and it's otherwise too close to tell if one is within that margin. Signs are counted likewise. A percentage is null where the mean size is within the margin. Agreement between methods doesn't show that they're right.", "quantities": [{"quantity": "the mean surface energy of its two faces, against free H2O at 0 K, in J/m²", "methods_and_checks": ["Single points, in VASP unless another code is named, on r²SCAN+rVV10 structures that the learned potential PET-MAD searched, at 0 K with static nuclei. One-shot HSE06 is HSE06's energy and levels on r²SCAN+rVV10's orbitals, without self-consistency. r²SCAN+rVV10's adsorption energies of water, with no vibrations, against 10 heats measured on oxides' powders: 39% off on average (our mark is 25%), and 10 are too large in size; the changes between them are 59% off (mark 50%), and 26 of 33 go the right way. This missed our marks. r²SCAN+rVV10's adsorption energies of water and ammonia, with no vibrations, against 6 from thermal desorption off single faces of TiO2 and MgO: 24% off on average (our mark is 25%), and 5 are too large in size; the changes between them are 40% off (mark 50%), and 6 of 6 go the right way. This met our marks. r²SCAN+rVV10's surface energies with water, against 7 measured on powders: 62% off on average (our mark is 25%), and 0 are too large in size; the changes between them are 92% off (mark 50%), and 13 of 17 go the right way. This missed our marks. A search with twice the effort, from another seed, found a lower form, by over 0.02 J/m², in 3 of 34 films with an ending or moved ions that keep their phase. The largest gain was 0.09 J/m², or 8% of their mean surface energy. The records give the forms so found, but a film with no such start may have missed as much."], "members": [{"member": "monoclinic (P2₁/c), (-111)", "note": "Some of its molecules are on no cation, and its levels depend on how those are turned, so they aren't compared.", "r²SCAN+rVV10": -0.701, "r²SCAN": -0.685, "PBEsol": -0.816, "LDA": -1.267, "one-shot HSE06": -0.516}, {"member": "monoclinic (P2₁/c), (111)", "note": "Some of its molecules are on no cation, and its levels depend on how those are turned, so they aren't compared.", "r²SCAN+rVV10": -0.439, "r²SCAN": -0.438, "PBEsol": -0.533, "LDA": -0.952, "one-shot HSE06": -0.286}, {"member": "polar orthorhombic (Pca2₁), (111)", "note": "Its faces have over 11 μC/cm² of uncancelled charge. Some of its molecules are on no cation, and its levels depend on how those are turned, so they aren't compared."}, {"member": "tetragonal (P4₂/nmc), (101)", "note": "A film that we count as having left this phase is 0.05 J/m² lower in r²SCAN+rVV10. The bare film that its change counts from is only metastable, 0.03 J/m² over one that has left the phase, in r²SCAN+rVV10. Some of its molecules are on no cation, and its levels depend on how those are turned, so they aren't compared.", "r²SCAN+rVV10": -0.561, "r²SCAN": -0.561, "PBEsol": -0.614, "LDA": -1.045, "one-shot HSE06": -0.379}], "agreement": {"margin": 0.02, "all methods": {"on_each_member's_sign": {"agree": 3, "disagree": 0}, "on_each_pair's_order": {"agree": 3, "disagree": 0}}, "r²SCAN against r²SCAN+rVV10": {"on_each_member's_sign": {"agree": 3, "disagree": 0}, "on_each_pair's_order": {"agree": 3, "disagree": 0}, "mean_difference": 0.00567, "mean_absolute_difference_as_percent_of_the_mean_size": 1.0, "mean_absolute_difference_in_changes_between_members_as_percent_of_their_mean_size": 6.1}, "PBEsol against r²SCAN+rVV10": {"on_each_member's_sign": {"agree": 3, "disagree": 0}, "on_each_pair's_order": {"agree": 3, "disagree": 0}, "mean_difference": -0.0873, "mean_absolute_difference_as_percent_of_the_mean_size": 15.4, "mean_absolute_difference_in_changes_between_members_as_percent_of_their_mean_size": 23.7}, "LDA against r²SCAN+rVV10": {"on_each_member's_sign": {"agree": 3, "disagree": 0}, "on_each_pair's_order": {"agree": 3, "disagree": 0}, "mean_difference": -0.521, "mean_absolute_difference_as_percent_of_the_mean_size": 91.9, "mean_absolute_difference_in_changes_between_members_as_percent_of_their_mean_size": 31.3}, "one-shot HSE06 against r²SCAN+rVV10": {"on_each_member's_sign": {"agree": 3, "disagree": 0}, "on_each_pair's_order": {"agree": 3, "disagree": 0}, "mean_difference": 0.173, "mean_absolute_difference_as_percent_of_the_mean_size": 30.6, "mean_absolute_difference_in_changes_between_members_as_percent_of_their_mean_size": 12.2}}}, {"quantity": "the film's energy over the compound's usual crystal, against free H2O at 0 K, in meV per cation", "methods_and_checks": ["Single points, in VASP unless another code is named, on r²SCAN+rVV10 structures that the learned potential PET-MAD searched, at 0 K with static nuclei. One-shot HSE06 is HSE06's energy and levels on r²SCAN+rVV10's orbitals, without self-consistency. r²SCAN+rVV10's adsorption energies of water, with no vibrations, against 10 heats measured on oxides' powders: 39% off on average (our mark is 25%), and 10 are too large in size; the changes between them are 59% off (mark 50%), and 26 of 33 go the right way. This missed our marks. r²SCAN+rVV10's adsorption energies of water and ammonia, with no vibrations, against 6 from thermal desorption off single faces of TiO2 and MgO: 24% off on average (our mark is 25%), and 5 are too large in size; the changes between them are 40% off (mark 50%), and 6 of 6 go the right way. This met our marks. r²SCAN+rVV10's surface energies with water, against 7 measured on powders: 62% off on average (our mark is 25%), and 0 are too large in size; the changes between them are 92% off (mark 50%), and 13 of 17 go the right way. This missed our marks. A search with twice the effort, from another seed, found a lower form, by over 0.02 J/m², in 3 of 34 films with an ending or moved ions that keep their phase. The largest gain was 0.09 J/m², or 8% of their mean surface energy. The records give the forms so found, but a film with no such start may have missed as much."], "members": [{"member": "monoclinic (P2₁/c), (-111)", "note": "Some of its molecules are on no cation, and its levels depend on how those are turned, so they aren't compared.", "r²SCAN+rVV10": -192.3, "r²SCAN": -188.1, "PBEsol": -224.0, "LDA": -347.6, "one-shot HSE06": -141.6}, {"member": "monoclinic (P2₁/c), (111)", "note": "Some of its molecules are on no cation, and its levels depend on how those are turned, so they aren't compared.", "r²SCAN+rVV10": -134.3, "r²SCAN": -133.9, "PBEsol": -163.0, "LDA": -291.1, "one-shot HSE06": -87.3}, {"member": "polar orthorhombic (Pca2₁), (111)", "note": "Its faces have over 11 μC/cm² of uncancelled charge. Some of its molecules are on no cation, and its levels depend on how those are turned, so they aren't compared.", "r²SCAN+rVV10": -85.0, "r²SCAN": -69.3, "PBEsol": -91.3, "LDA": -225.9, "one-shot HSE06": -10.3}, {"member": "tetragonal (P4₂/nmc), (101)", "note": "A film that we count as having left this phase is 0.05 J/m² lower in r²SCAN+rVV10. The bare film that its change counts from is only metastable, 0.03 J/m² over one that has left the phase, in r²SCAN+rVV10. Some of its molecules are on no cation, and its levels depend on how those are turned, so they aren't compared.", "r²SCAN+rVV10": -63.1, "r²SCAN": -43.6, "PBEsol": -66.1, "LDA": -209.4, "one-shot HSE06": 19.2}], "agreement": {"margin": 3.0, "all methods": {"on_each_member's_sign": {"agree": 3, "disagree": 1}, "on_each_pair's_order": {"agree": 6, "disagree": 0}}, "r²SCAN against r²SCAN+rVV10": {"on_each_member's_sign": {"agree": 4, "disagree": 0}, "on_each_pair's_order": {"agree": 6, "disagree": 0}, "mean_difference": 9.95, "mean_absolute_difference_as_percent_of_the_mean_size": 8.4, "mean_absolute_difference_in_changes_between_members_as_percent_of_their_mean_size": 15.7}, "PBEsol against r²SCAN+rVV10": {"on_each_member's_sign": {"agree": 4, "disagree": 0}, "on_each_pair's_order": {"agree": 6, "disagree": 0}, "mean_difference": -17.4, "mean_absolute_difference_as_percent_of_the_mean_size": 14.7, "mean_absolute_difference_in_changes_between_members_as_percent_of_their_mean_size": 24.8}, "LDA against r²SCAN+rVV10": {"on_each_member's_sign": {"agree": 4, "disagree": 0}, "on_each_pair's_order": {"agree": 6, "disagree": 0}, "mean_difference": -150.0, "mean_absolute_difference_as_percent_of_the_mean_size": 126.2, "mean_absolute_difference_in_changes_between_members_as_percent_of_their_mean_size": 13.0}, "one-shot HSE06 against r²SCAN+rVV10": {"on_each_member's_sign": {"agree": 3, "disagree": 1}, "on_each_pair's_order": {"agree": 6, "disagree": 0}, "mean_difference": 63.7, "mean_absolute_difference_as_percent_of_the_mean_size": 53.7, "mean_absolute_difference_in_changes_between_members_as_percent_of_their_mean_size": 29.7}}}, {"quantity": "the energy of the change from the bare film, against free H2O at 0 K, in eV for each (H2O taken up)", "methods_and_checks": ["Single points, in VASP unless another code is named, on r²SCAN+rVV10 structures that the learned potential PET-MAD searched, at 0 K with static nuclei. One-shot HSE06 is HSE06's energy and levels on r²SCAN+rVV10's orbitals, without self-consistency. r²SCAN+rVV10's adsorption energies of water, with no vibrations, against 10 heats measured on oxides' powders: 39% off on average (our mark is 25%), and 10 are too large in size; the changes between them are 59% off (mark 50%), and 26 of 33 go the right way. This missed our marks. r²SCAN+rVV10's adsorption energies of water and ammonia, with no vibrations, against 6 from thermal desorption off single faces of TiO2 and MgO: 24% off on average (our mark is 25%), and 5 are too large in size; the changes between them are 40% off (mark 50%), and 6 of 6 go the right way. This met our marks. r²SCAN+rVV10's surface energies with water, against 7 measured on powders: 62% off on average (our mark is 25%), and 0 are too large in size; the changes between them are 92% off (mark 50%), and 13 of 17 go the right way. This missed our marks. A search with twice the effort, from another seed, found a lower form, by over 0.02 J/m², in 3 of 34 films with an ending or moved ions that keep their phase. The largest gain was 0.09 J/m², or 8% of their mean surface energy. The records give the forms so found, but a film with no such start may have missed as much."], "members": [{"member": "monoclinic (P2₁/c), (-111)", "note": "Some of its molecules are on no cation, and its levels depend on how those are turned, so they aren't compared.", "r²SCAN+rVV10": -1.169, "r²SCAN": -1.033, "PBEsol": -1.066, "LDA": -1.432, "one-shot HSE06": -0.877}, {"member": "monoclinic (P2₁/c), (111)", "note": "Some of its molecules are on no cation, and its levels depend on how those are turned, so they aren't compared.", "r²SCAN+rVV10": -1.274, "r²SCAN": -1.13, "PBEsol": -1.145, "LDA": -1.547, "one-shot HSE06": -0.966}, {"member": "polar orthorhombic (Pca2₁), (111)", "note": "Its faces have over 11 μC/cm² of uncancelled charge. Some of its molecules are on no cation, and its levels depend on how those are turned, so they aren't compared.", "r²SCAN+rVV10": -1.189, "r²SCAN": -1.049, "PBEsol": -1.058, "LDA": -1.439, "one-shot HSE06": -0.887}, {"member": "tetragonal (P4₂/nmc), (101)", "note": "A film that we count as having left this phase is 0.05 J/m² lower in r²SCAN+rVV10. The bare film that its change counts from is only metastable, 0.03 J/m² over one that has left the phase, in r²SCAN+rVV10. Some of its molecules are on no cation, and its levels depend on how those are turned, so they aren't compared.", "r²SCAN+rVV10": -1.164, "r²SCAN": -1.034, "PBEsol": -1.03, "LDA": -1.401, "one-shot HSE06": -0.877}], "agreement": {"margin": 0.03, "all methods": {"on_each_member's_sign": {"agree": 4, "disagree": 0}, "on_each_pair's_order": {"agree": 3, "disagree": 0, "too_close_to_tell": 3}}, "r²SCAN against r²SCAN+rVV10": {"on_each_member's_sign": {"agree": 4, "disagree": 0}, "on_each_pair's_order": {"agree": 3, "disagree": 0, "too_close_to_tell": 3}, "mean_difference": 0.138, "mean_absolute_difference_as_percent_of_the_mean_size": 11.5, "mean_absolute_difference_in_changes_between_members_as_percent_of_their_mean_size": 13.1}, "PBEsol against r²SCAN+rVV10": {"on_each_member's_sign": {"agree": 4, "disagree": 0}, "on_each_pair's_order": {"agree": 3, "disagree": 0, "too_close_to_tell": 3}, "mean_difference": 0.124, "mean_absolute_difference_as_percent_of_the_mean_size": 10.4, "mean_absolute_difference_in_changes_between_members_as_percent_of_their_mean_size": 27.1}, "LDA against r²SCAN+rVV10": {"on_each_member's_sign": {"agree": 4, "disagree": 0}, "on_each_pair's_order": {"agree": 3, "disagree": 0, "too_close_to_tell": 3}, "mean_difference": -0.256, "mean_absolute_difference_as_percent_of_the_mean_size": 21.3, "mean_absolute_difference_in_changes_between_members_as_percent_of_their_mean_size": 34.6}, "one-shot HSE06 against r²SCAN+rVV10": {"on_each_member's_sign": {"agree": 4, "disagree": 0}, "on_each_pair's_order": {"agree": 3, "disagree": 0, "too_close_to_tell": 3}, "mean_difference": 0.297, "mean_absolute_difference_as_percent_of_the_mean_size": 24.8, "mean_absolute_difference_in_changes_between_members_as_percent_of_their_mean_size": 20.9}}}, {"quantity": "the mean surface stress, in N/m", "methods_and_checks": ["Single points, in VASP unless another code is named, on r²SCAN+rVV10 structures that the learned potential PET-MAD searched, at 0 K with static nuclei. One-shot HSE06 is HSE06's energy and levels on r²SCAN+rVV10's orbitals, without self-consistency. It hasn't been checked against measurements. A search with twice the effort, from another seed, found a lower form, by over 0.02 J/m², in 3 of 34 films with an ending or moved ions that keep their phase. The largest gain was 0.09 J/m², or 8% of their mean surface energy. The records give the forms so found, but a film with no such start may have missed as much."], "members": [{"member": "monoclinic (P2₁/c), (-111)", "note": "Some of its molecules are on no cation, and its levels depend on how those are turned, so they aren't compared.", "r²SCAN+rVV10": 1.11}, {"member": "monoclinic (P2₁/c), (111)", "note": "Some of its molecules are on no cation, and its levels depend on how those are turned, so they aren't compared.", "r²SCAN+rVV10": -0.36}, {"member": "polar orthorhombic (Pca2₁), (111)", "note": "Its faces have over 11 μC/cm² of uncancelled charge. Some of its molecules are on no cation, and its levels depend on how those are turned, so they aren't compared."}, {"member": "tetragonal (P4₂/nmc), (101)", "note": "A film that we count as having left this phase is 0.05 J/m² lower in r²SCAN+rVV10. The bare film that its change counts from is only metastable, 0.03 J/m² over one that has left the phase, in r²SCAN+rVV10. Some of its molecules are on no cation, and its levels depend on how those are turned, so they aren't compared.", "r²SCAN+rVV10": -0.43}]}]}